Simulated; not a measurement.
{"material": "amorphous Sc₀.₈Ti₀.₂O₁.₆ on InP", "family": "amorphous insulators on silicon, germanium and other cubic channels", "design": {"channel": "InP", "host": "Sc", "guest": "Ti", "share": 0.2, "nitrogen": 0}, "what": "one cell of amorphous Sc₀.₈Ti₀.₂O₁.₆", "formula": "Sc32Ti8O64", "method": "Quenched from the melt with the learned potential PET-MAD, which also gave the vibrations, and relaxed with its cell in r²SCAN (our DFT code). The gap with vibrations is from one snapshot, so its difference from the gap at rest is noisy. A gap is at Γ. It passes over one filled level for every 20 anions, and up to as many empty ones that are spread over fewer than ten atoms. The optical permittivity is from r²SCAN in VASP.", "check_against_measurements": {"summary": "This method failed its check, against internal photoemission from one group on 12 channels and photoemission from seven groups on silicon. Between channels, a change in the insulator's conduction edge over the channel's valence edge was 0.68 eV off (root mean square), where 0.5 was allowed and predicting no change gives 0.70. A change of insulator was 0.69 eV off for electrons, against 0.64, and 0.87 for holes, against 0.92. Without silica, both were about twice as far off as predicting no change. Against internal photoemission, the conduction edges of insulators other than silica lay 0.5 eV too low on silicon, on average, and 0.5 eV too high on germanium. Barriers for holes were 0.7 eV too high on average, and Al₂O₃'s and HfO₂'s on silicon 0.9 to 2.3 eV too high. Nine of the alloy channels weren't compared, SiGe among them. The channel's gap, which the barrier for electrons subtracts, is unchecked, as are the density, the permittivity and the bonds.", "properties": {}}, "caveats": ["By our own rule, a cell is partly crystallised if its cations' strongest Bragg peak is over half a perfect crystal's. Glassy ones have 0.15 to 0.4 of it, and some lie between.", "The hybrid's gaps of these glasses can miss those of real films by about 2 eV either way. Silica's is 9.9 eV against a measured 8.9 (Afanas'ev and Stesmans, 2000)."], "quench_ps": 13.8, "partly_crystallised": false, "density_g_cm3": 3.663, "optical_permittivity_zz": 4.325, "gap_ev": {"r2scan": 4.123, "hse06": 5.374, "dielectric_dependent_pbe0": 5.957, "dielectric_dependent_pbe0_with_vibrations": 5.556}, "cations": {"Sc": {"anions_around": 5.844, "median_bond_angstrom": 2.111}, "Ti": {"anions_around": 5.0, "median_bond_angstrom": 1.885}}, "largest_force_left_ev_angstrom": 0.033, "structure_from_learned_potential": {"lattice_angstrom": [[10.858, 0.0, 0.0], [0.0, 10.858, 0.0], [0.0, 0.0, 10.858]], "sites_fractional": [["O", 0.112, 0.5915, 0.0807], ["O", 0.3971, 0.8256, 0.6777], ["Sc", 0.683, 0.4735, 0.1881], ["O", 0.6449, 0.5176, 0.0144], ["Sc", 0.5683, 0.1552, 0.6511], ["Ti", 0.4091, 0.1471, 0.9043], ["O", 0.1096, 0.8075, 0.8996], ["O", 0.3738, 0.1862, 0.7441], ["Ti", 0.7663, 0.7498, 0.3471], ["O", 0.6395, 0.0893, 0.1789], ["O", 0.2896, 0.1878, 0.0275], ["Ti", 0.3083, 0.9536, 0.583], ["Sc", 0.0017, 0.9901, 0.31], ["O", 0.046, 0.3206, 0.0651], ["O", 0.3187, 0.4722, 0.0098], ["Sc", 0.1295, 0.4456, 0.9658], ["Sc", 0.2078, 0.4981, 0.3742], ["O", 0.9106, 0.1132, 0.1896], ["Sc", 0.3452, 0.6602, 0.5755], ["O", 0.5746, 0.1005, 0.8526], ["Sc", 0.8235, 0.6986, 0.7513], ["Ti", 0.2449, 0.2774, 0.6607], ["Sc", 0.0818, 0.5431, 0.6931], ["Sc", 0.9366, 0.1824, 0.012], ["O", 0.874, 0.8839, 0.79], ["Sc", 0.0479, 0.7538, 0.4818], ["O", 0.6803, 0.1259, 0.4342], ["O", 0.4813, 0.6917, 0.1557], ["Ti", 0.8805, 0.2758, 0.701], ["O", 0.9487, 0.8812, 0.0701], ["O", 0.9774, 0.9267, 0.5044], ["Ti", 0.6249, 0.4496, 0.6552], ["O", 0.3663, 0.9798, 0.9412], ["Sc", 0.2118, 0.0232, 0.0581], ["O", 0.963, 0.6709, 0.6361], ["O", 0.4089, 0.1923, 0.3225], ["Sc", 0.7953, 0.9924, 0.5171], ["Sc", 0.6591, 0.1821, 0.0141], ["O", 0.4326, 0.9261, 0.2551], ["O", 0.8864, 0.1228, 0.6328], ["O", 0.0665, 0.0641, 0.9463], ["Sc", 0.3785, 0.3324, 0.1294], ["Sc", 0.7004, 0.9505, 0.8394], ["O", 0.9455, 0.4089, 0.6158], ["Sc", 0.2932, 0.6461, 0.0941], ["O", 0.0297, 0.4645, 0.3569], ["O", 0.2403, 0.8383, 0.4824], ["Sc", 0.7764, 0.9395, 0.1302], ["O", 0.8715, 0.2912, 0.8696], ["O", 0.513, 0.3191, 0.5777], ["O", 0.5096, 0.4211, 0.2445], ["O", 0.7832, 0.7566, 0.1769], ["Sc", 0.2518, 0.8487, 0.2882], ["Sc", 0.9454, 0.6905, 0.0908], ["O", 0.6712, 0.9956, 0.6604], ["O", 0.7096, 0.2882, 0.6861], ["O", 0.6473, 0.7749, 0.7735], ["O", 0.1699, 0.6039, 0.5254], ["O", 0.8679, 0.5211, 0.1247], ["Sc", 0.0629, 0.0727, 0.5886], ["O", 0.6983, 0.5102, 0.5298], ["O", 0.4126, 0.7049, 0.9283], ["O", 0.4734, 0.0098, 0.5339], ["Sc", 0.8201, 0.475, 0.9349], ["Sc", 0.2814, 0.8215, 0.8292], ["O", 0.9999, 0.512, 0.8569], ["O", 0.7282, 0.525, 0.777], ["O", 0.1826, 0.034, 0.2428], ["O", 0.2879, 0.6527, 0.2808], ["O", 0.7973, 0.0546, 0.968], ["Sc", 0.8729, 0.4858, 0.4635], ["O", 0.3972, 0.5283, 0.4397], ["Sc", 0.4574, 0.8641, 0.0858], ["Sc", 0.7683, 0.1893, 0.2807], ["O", 0.4996, 0.2681, 0.9958], ["Sc", 0.6237, 0.6869, 0.9508], ["O", 0.2653, 0.8348, 0.0992], ["Sc", 0.3696, 0.5405, 0.833], ["O", 0.234, 0.4112, 0.7697], ["O", 0.2435, 0.3545, 0.2567], ["O", 0.8277, 0.6768, 0.9373], ["Sc", 0.9586, 0.3913, 0.2111], ["O", 0.0706, 0.8138, 0.3022], ["O", 0.0946, 0.2264, 0.6968], ["Sc", 0.5215, 0.0551, 0.3467], ["O", 0.1935, 0.9543, 0.7062], ["O", 0.0373, 0.1465, 0.4113], ["O", 0.8089, 0.9369, 0.3216], ["O", 0.6303, 0.8708, 0.0082], ["Ti", 0.9902, 0.9142, 0.9095], ["O", 0.651, 0.6187, 0.318], ["O", 0.4789, 0.5484, 0.689], ["Sc", 0.5702, 0.8427, 0.6049], ["O", 0.8954, 0.6638, 0.3965], ["O", 0.4785, 0.7451, 0.4537], ["Sc", 0.2117, 0.1931, 0.3603], ["O", 0.7705, 0.2976, 0.1022], ["O", 0.2453, 0.6489, 0.7509], ["O", 0.2454, 0.107, 0.5299], ["Ti", 0.478, 0.6376, 0.3259], ["O", 0.8033, 0.3699, 0.3266], ["O", 0.7204, 0.8162, 0.5039], ["Sc", 0.4435, 0.3514, 0.4159], ["O", 0.2553, 0.3407, 0.4997]]}, "structure_after_r2scan": {"lattice_angstrom": [[10.992, -0.124, 0.186], [-0.124, 10.894, -0.095], [0.186, -0.095, 10.779]], "sites_fractional": [["O", 0.1132, 0.5653, 0.0956], ["O", 0.3879, 0.8299, 0.6781], ["Sc", 0.6948, 0.4583, 0.2017], ["O", 0.6475, 0.5073, 0.0315], ["Sc", 0.5811, 0.1602, 0.6089], ["Ti", 0.4165, 0.1467, 0.8961], ["O", 0.086, 0.787, 0.8947], ["O", 0.3856, 0.1925, 0.7382], ["Ti", 0.7627, 0.7469, 0.3519], ["O", 0.6466, 0.0892, 0.1901], ["O", 0.2949, 0.1952, 0.0251], ["Ti", 0.3058, 0.958, 0.587], ["Sc", 0.0039, 0.9913, 0.3168], ["O", 0.0492, 0.317, 0.0731], ["O", 0.3227, 0.4756, 0.0074], ["Sc", 0.1404, 0.426, 0.9575], ["Sc", 0.2176, 0.5029, 0.3789], ["O", 0.9064, 0.1005, 0.1931], ["Sc", 0.3488, 0.6615, 0.5768], ["O", 0.5689, 0.081, 0.8745], ["Sc", 0.7954, 0.6927, 0.7372], ["Ti", 0.2472, 0.2747, 0.6653], ["Sc", 0.0799, 0.5476, 0.6954], ["Sc", 0.9309, 0.1847, 0.0189], ["O", 0.8681, 0.8788, 0.7866], ["Sc", 0.0469, 0.7549, 0.4784], ["O", 0.6846, 0.1232, 0.4404], ["O", 0.4808, 0.6935, 0.1437], ["Ti", 0.8741, 0.2757, 0.7023], ["O", 0.9279, 0.8564, 0.0568], ["O", 0.9767, 0.9224, 0.514], ["Ti", 0.6235, 0.453, 0.6447], ["O", 0.3499, 0.9813, 0.9329], ["Sc", 0.2098, 0.0337, 0.0586], ["O", 0.9507, 0.6519, 0.6252], ["O", 0.4041, 0.1756, 0.3453], ["Sc", 0.7994, 0.9865, 0.523], ["Sc", 0.6543, 0.1746, 0.0227], ["O", 0.4291, 0.9301, 0.2337], ["O", 0.8873, 0.1202, 0.6407], ["O", 0.06, 0.0568, 0.9577], ["Sc", 0.3893, 0.3397, 0.1143], ["Sc", 0.6969, 0.9459, 0.8395], ["O", 0.9545, 0.4045, 0.6226], ["Sc", 0.2879, 0.6477, 0.0957], ["O", 0.0433, 0.4732, 0.3654], ["O", 0.2391, 0.8523, 0.4794], ["Sc", 0.7752, 0.9429, 0.1365], ["O", 0.8719, 0.2948, 0.8716], ["O", 0.5273, 0.3271, 0.5536], ["O", 0.5304, 0.3787, 0.2367], ["O", 0.7399, 0.7657, 0.1799], ["Sc", 0.252, 0.8589, 0.2845], ["Sc", 0.9773, 0.669, 0.0202], ["O", 0.6674, 0.0025, 0.6606], ["O", 0.7094, 0.2895, 0.6767], ["O", 0.6389, 0.7816, 0.7607], ["O", 0.1752, 0.6139, 0.5283], ["O", 0.8678, 0.5352, 0.1126], ["Sc", 0.063, 0.0697, 0.601], ["O", 0.7122, 0.527, 0.533], ["O", 0.3812, 0.7142, 0.9305], ["O", 0.472, 0.0092, 0.5302], ["Sc", 0.8039, 0.4718, 0.9318], ["Sc", 0.2632, 0.8205, 0.8286], ["O", 0.0114, 0.5257, 0.8761], ["O", 0.7201, 0.5133, 0.7738], ["O", 0.1831, 0.0409, 0.2452], ["O", 0.2899, 0.6616, 0.2824], ["O", 0.7972, 0.0548, 0.9699], ["Sc", 0.8874, 0.4937, 0.4746], ["O", 0.4047, 0.535, 0.4286], ["Sc", 0.445, 0.8649, 0.0577], ["Sc", 0.7779, 0.1986, 0.284], ["O", 0.5079, 0.2708, 0.984], ["Sc", 0.6554, 0.6913, 0.0371], ["O", 0.2501, 0.8354, 0.0966], ["Sc", 0.3711, 0.5507, 0.8317], ["O", 0.2351, 0.4119, 0.778], ["O", 0.2726, 0.3569, 0.2676], ["O", 0.8157, 0.668, 0.9234], ["Sc", 0.9823, 0.4369, 0.2007], ["O", 0.074, 0.8213, 0.3066], ["O", 0.0997, 0.2223, 0.7112], ["Sc", 0.5204, 0.0472, 0.3398], ["O", 0.1826, 0.9508, 0.7103], ["O", 0.0408, 0.1418, 0.4234], ["O", 0.8167, 0.9246, 0.329], ["O", 0.6258, 0.8755, 0.0088], ["Ti", 0.9792, 0.9114, 0.9069], ["O", 0.6403, 0.6109, 0.3159], ["O", 0.4772, 0.5507, 0.6797], ["Sc", 0.5645, 0.8508, 0.6079], ["O", 0.8939, 0.6651, 0.3841], ["O", 0.4776, 0.7597, 0.45], ["Sc", 0.2144, 0.1936, 0.3697], ["O", 0.7738, 0.2901, 0.1059], ["O", 0.2441, 0.6464, 0.7476], ["O", 0.2439, 0.1124, 0.5423], ["Ti", 0.4765, 0.6538, 0.3219], ["O", 0.8231, 0.3806, 0.3247], ["O", 0.7193, 0.8101, 0.5104], ["Sc", 0.4392, 0.3508, 0.4007], ["O", 0.2552, 0.347, 0.509]]}, "run_times": ["r²SCAN and HSE06 on the channel's crystal in our DFT code (8 atoms): 28 s on 16 vCPUs (AMD EPYC).", "melt, quench and vibrations of the glass with PET-MAD, 6 runs (104 atoms): 1,713 to 5,032 s each on 4 vCPUs (AMD EPYC).", "r²SCAN relaxation of the glass in our DFT code, 6 runs (104 atoms): 136 to 363 s each on 16 vCPUs (AMD EPYC).", "levels of the glass in our DFT code, once with HSE06 and twice with dielectric-dependent PBE0, 6 runs (104 atoms): 237 to 515 s each on 16 vCPUs (AMD EPYC, Intel Xeon).", "melt and quench of the insulator on the channel with PET-MAD, 10 runs (243 atoms): 676 to 1,397 s each on 16 vCPUs (AMD EPYC, Intel Xeon).", "r²SCAN relaxation of the stack in our DFT code, 10 runs (243 atoms): 240 to 429 s each on 16 vCPUs (AMD EPYC, Intel Xeon)."]}